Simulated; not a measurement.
{"formula": "NiV2Se6", "space_group": "C2/m", "property": "orbital make-up of the electronic states", "method": {"name": "r²SCAN+rVV10, with Löwdin's projections of the states", "program": "our DFT code", "known_error": "In our tests on 61 crystals, our DFT code and VASP agreed within 0.05 eV on a centre and 1 point on a share nine times in ten, but another choice of orbitals often changes a share by 10 to 60% of itself, and typically moves a centre by 0.1 eV, or by 0.3 for an early metal's d and 0.7 for a metal's p."}, "notes": ["Our DFT code projects the states on free atoms' orbitals, made orthogonal by Löwdin's method, and our own script averages over energy, so counts and shares are approximate.", "A shell's centre is the mean energy of the middle 80% of its filled states, over all its element's atoms, and its marks are the means around their 10% and 90% points. Its count includes its share of the bonds, so a formally empty shell has one too.", "Energies are from the Fermi level, and states are counted down to −12 eV, or −17 for V 3d and Se 4p. A shell may have gaps between its marks, so its centre is a mean and needn't be a level. Weight in a distant band can pull a mark far out, and the centre too.", "Densities of states are of both spins, and are converged to about 5%, except beside narrow peaks and in dips. Those at the Fermi level are averaged over about 0.1 eV, so beside a steep edge they take in its tail.", "The rest of the states lies in shells that aren't named, such as most elements' outer s, or in no orbital, as between the atoms. Most metals' empty p shells aren't projected on, so their neighbours' counts and shares take in part of that weight.", "These states are calculated without spin–orbit coupling, which would split Se 4p."], "structure": {"cell": {"a": 12.425, "b": 3.223, "c": 10.078, "beta": 117.82}, "sites": [["Ni", "2a", 0, 0, 0], ["V", "4i", 0.3261, 0, 0.713], ["Se", "4i", 0.0043, 0, 0.2312], ["Se", "4i", 0.2087, 0, 0.1236], ["Se", "4i", 0.3352, 0, 0.4587]], "relaxed_in": "r²SCAN+rVV10", "starting_structure": "a calculated one from the Alexandria database"}, "values": {"filled_shells": {"Ni 3d": {"electrons_per_atom": 8.7, "centre_eV": -2.0, "lower_mark_eV": -4.0, "upper_mark_eV": -0.9}, "V 3d": {"electrons_per_atom": 3.9, "centre_eV": -2.32, "lower_mark_eV": -6.3, "upper_mark_eV": -0.6}, "Se 4p": {"electrons_per_atom": 4.3, "centre_eV": -3.37, "lower_mark_eV": -5.6, "upper_mark_eV": -1.0}}, "states_at_the_fermi_level_per_eV_per_atom": 0.27, "mean_states_per_eV_per_atom_in_ranges_from_the_fermi_level": {"−1.5 to 0 eV": 0.82, "−0.3 to 0 eV": 0.35, "0 to 0.3 eV": 0.18, "0 to 1.5 eV": 0.6}, "shares_at_the_fermi_level_percent": {"V 3d": 48, "Se 4p": 34, "Ni 3d": 13, "the rest": 6}, "states_at_the_fermi_level_per_eV_per_atom_of_its_element": {"Ni 3d": 0.3, "V 3d": 0.57, "Se 4p": 0.14}}, "ground_state": {"method": "r²SCAN+rVV10", "program": "our DFT code", "energy_above_hull_meV_per_atom": 76, "magnetic_order": "none"}, "notes_on_the_results": {"notes": ["Within 1.5 eV of the Fermi level the density of states, per eV and atom and averaged over about 0.1 eV, is highest (1.51) at −1.35 eV. Within 1.5 eV of the Fermi level it is lowest (0.15) at +0.20 eV."]}, "run_times": {"this_property": ["Our DFT code, r²SCAN+rVV10 single point with density of states (9 atoms, 12×12×12 k-mesh, 21×21×21 k-mesh for the density of states): 6.8 min on 16 vCPUs (AMD EPYC)."]}}